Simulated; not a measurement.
{"formula": "Y3Os", "space_group": "Pnma", "property": "Mössbauer parameters", "of": {"nucleus": "189Os"}, "method": {"name": "r²SCAN", "program": "dft", "known_error": "These runs use's own PAW data, which differ from the ground state's."}, "notes": ["The parameters are for atoms at rest. Velocities are for the γ ray of 36.2 keV. The coupling is eQVzz, for the ground level's tabulated quadrupole moment Q of +860 mb (Stone, IAEA, INDC(NDS)-0833, 2021).", "The isomer shift is against a source of ¹⁸⁹Ir, from the density at the nucleus by a straight line that is fitted to the measured shifts of 5 sites. So few sites, none of them in an alloy, make the known error itself unsure, and three of them are complex ions, which we calculated in salts of our own choice. We haven't compared this nucleus's calculated couplings with measured ones.", "Spin–orbit coupling is left out, which can move the gradients at and beside Os. In our tests it moved some heavy elements' by next to nothing, and Bi's in Bi₂Se₃ by over half."], "structure": {"cell": {"a": 7.397, "b": 9.098, "c": 6.388}, "sites": [["Y", "4c", 0.044, 0.25, 0.13], ["Y", "8d", 0.1727, 0.0642, 0.6696], ["Os", "4c", 0.3838, 0.25, 0.9651]], "relaxed_in": "r²SCAN", "starting_structure": "a calculated one from the Materials Project"}, "values": {"sites": {"Os": {"isomer_shift_mm_per_s": -2.33, "quadrupole_coupling_mm_per_s": 11.18, "Vzz_1e21_V_per_m2": 15.7, "asymmetry": 0.15, "Vzz_axis": "at 14° to its shortest bond (to Y)"}}}, "ground_state": {"method": "r²SCAN", "program": "dft", "energy_above_hull_meV_per_atom": 0, "magnetic_order": null}, "notes_on_the_results": {"notes": ["By Löwdin's projections in the DFT code, Os's d orbitals hold 7.34 electrons, and dxy + dx²−y² − (dxz + dyz)/2 − dz² is −0.03, with z along the axis of Vzz. These counts move charge from anions to cations, so they compare only between sites with like neighbours, and to about 0.03 electron. A positive imbalance makes Vzz more positive, but uneven p orbitals, which aren't counted, often outweigh it."]}, "run_times": {"this_property": ["r²SCAN single point with electric field gradients (16 atoms, 420 k-points): 3.7 min on 4 vCPUs (Intel Xeon).", "r²SCAN single point with electric field gradients on a coarser k-mesh as a check (16 atoms, 200 k-points): 67 s on 4 vCPUs (Intel Xeon).", "r²SCAN single point (16 atoms, 200 k-points): 15 s on 16 vCPUs (AMD EPYC).", "Together these used 23 vCPU-minutes."]}}